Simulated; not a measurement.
{"formula": "Rb2Cu2MnCl6", "space_group": "C2/m", "property": "effective masses", "method": {"name": "r²SCAN+U+rVV10 without spin–orbit coupling or phonons, as the bare bands' conductivity masses, averaged over each edge's carriers at 300 K", "program": "The DFT code and BoltzTraP2 26.3.1"}, "notes": ["A carrier's mass is the harmonic mean over directions.", "The distance to the next band is the least at one k-point, among the states within 0.1 eV of the edge.", "The masses are averaged over magnetic domains.", "The moments are held in their order, which a real crystal may have lost at 300 K. Another order, even of nearly the same energy, can halve or double a heavy mass.", "These masses can depend strongly on the U, and with the same U two codes differed by a quarter in one of our tests. Real carriers in such a crystal may hop as small polarons, which are left out.", "The remaining notes are on the crystal's structure and ground state.", "r²SCAN binds monovalent Cu in halides too weakly against divalent Cu and the metal, by 0.3 to 0.5 eV for each Cu atom in our tests against measurement. So it makes the real CuCl, CuBr and CuI unstable, and halides with less Cu too stable.", "In our tests on five chlorides and bromides, the gap in r²SCAN with a U was up to 1.5 eV too narrow.", "r²SCAN+U+rVV10 can choose the wrong magnetic order, or give one to a crystal that really has none."], "caution": "Some of these results are doubtful; see the notes after them.", "values": {"electron_mass_mₑ": 0.47, "electron_masses_by_direction_mₑ": {"along b": 0.37, "at 16° from c": 0.52, "at 16° from the normal to the bc plane": 0.56}, "electron_density_of_states_mass_mₑ": 0.46, "effective_density_of_conduction_states_at_300_K_per_cm3": 7.9e+18, "distance_to_the_next_conduction_band_of_its_spin_eV": 0.77, "hole_mass_mₑ": 5.8, "hole_masses_by_direction_mₑ": {"along b": 3.3, "at 5° from a": 6.2, "at 5° from the normal to the ab plane": 22}, "hole_density_of_states_mass_mₑ": 7.4, "effective_density_of_valence_states_at_300_K_per_cm3": 5e+20, "distance_to_the_next_valence_band_of_its_spin_eV": 0.0}, "structure": {"cell": {"a": 12.502, "b": 7.17, "c": 7.198, "beta": 121.27}, "sites": [["Rb", "4i", 0.2349, 0, 0.7126], ["Cu", "4i", 0.4397, 0, 0.2884], ["Mn", "2a", 0, 0, 0], ["Cl", "4i", 0.2376, 0, 0.1797], ["Cl", "8j", 0.0334, 0.2398, 0.2807]], "relaxed_in": "r²SCAN+U+rVV10 (U = 1.7 eV on Mn)", "starting_structure": "a calculated one from the Alexandria database"}, "ground_state": {"method": "r²SCAN+U+rVV10", "program": "dft", "energy_above_hull_meV_per_atom": 42, "magnetic_order": "antiferromagnetic"}, "notes_on_the_results": {"notes": ["The magnetic cell is twice as large as the crystal's primitive cell. That folds the bands, so the next band can be the same one, brought from another wavevector."], "on_the_method": {"known_error": "We have no test on magnets or on bands as narrow as its holes', whose masses depend strongly on the functional and the U, and whose real carriers often hop as small polarons."}}, "run_times": {"this_property": ["r²SCAN+U+rVV10 single point with band energies, 6 runs (22 atoms, 72 k-points, spin-polarised): from 55 s (bands at 50 k-points) to 2.5 min (bands at 320 k-points) on 16 vCPUs, summing to 10 min.", "BoltzTraP2, band interpolation and Boltzmann transport (22 atoms, 20 bands, 650 irreducible k-points): 30 s on 4 vCPUs (AMD EPYC).", "Together these used 2.7 vCPU-hours."]}}